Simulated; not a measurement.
{"formula": "Pd2ZrTe3", "space_group": "P2_1/m", "property": "electric field gradients and quadrupole couplings", "method": {"name": "r²SCAN+rVV10", "program": "our DFT code", "known_error": "In our tests on 74 crystals, 83 quadrupole couplings of various elements lay typically 10% from the measured ones, and within 25% four times in five, though small ones can be far off."}, "notes": ["The gradients are for atoms at rest. Vzz is the tensor's principal value of largest size. A coupling is the size of eQVzz/h, for the isotope's tabulated quadrupole moment Q (Stone, IAEA, INDC(NDS)-0833, 2021). A site's number counts its element's sites in the structure's order.", "Spin–orbit coupling is left out, which can move the gradients at and beside Te. In our tests it moved some heavy elements' by next to nothing, and Bi's in Bi₂Se₃ by over half."], "caution": "Some of these results are doubtful; see the notes after them.", "values": {"sites": {"Pd1": {"Vzz_1e21_V_per_m2": 4.31, "asymmetry": 0.16, "Vzz_axis": "at 53° to its shortest bond (to Te)", "isotope": "105Pd", "quadrupole_coupling_size_MHz": 68.8, "highest_NQR_line_MHz": 20.5}, "Pd2": {"Vzz_1e21_V_per_m2": -7.34, "asymmetry": 0.84, "Vzz_axis": "at 73° to its shortest bond (to Te)", "isotope": "105Pd", "quadrupole_coupling_size_MHz": 117, "highest_NQR_line_MHz": 31.8}, "Zr": {"Vzz_1e21_V_per_m2": -2.52, "asymmetry": 0.98, "isotope": "91Zr", "quadrupole_coupling_size_MHz": 10.7, "highest_NQR_line_MHz": 2.85}, "Te1": {"Vzz_1e21_V_per_m2": -34.3, "asymmetry": 0.53}, "Te2": {"Vzz_1e21_V_per_m2": -20.3, "asymmetry": 0.69}, "Te3": {"Vzz_1e21_V_per_m2": 19.0, "asymmetry": 0.4}}}, "structure": {"cell": {"a": 7.452, "b": 4.02, "c": 10.548, "beta": 102.65}, "sites": [["Pd", "2e", 0.0608, 0.25, 0.4282], ["Pd", "2e", 0.5927, 0.25, 0.0878], ["Zr", "2e", 0.205, 0.25, 0.7055], ["Te", "2e", 0.5842, 0.25, 0.8307], ["Te", "2e", 0.7066, 0.25, 0.488], ["Te", "2e", 0.9678, 0.25, 0.1638]], "relaxed_in": "r²SCAN+rVV10", "starting_structure": "a calculated one from the Alexandria database"}, "ground_state": {"method": "r²SCAN+rVV10", "program": "our DFT code", "energy_above_hull_meV_per_atom": 50, "magnetic_order": "none"}, "notes_on_the_results": {"notes": ["By Löwdin's projections, Pd1's d orbitals hold 9.31 electrons, and dxy + dx²−y² − (dxz + dyz)/2 − dz² is +0.02, with z along the axis of Vzz; Pd2's d orbitals hold 9.30 electrons, and dxy + dx²−y² − (dxz + dyz)/2 − dz² is −0.12, with z along the axis of Vzz. These counts move charge from anions to cations, so they compare only between sites with like neighbours, and to about 0.03 electron. A positive imbalance makes Vzz more positive, but uneven p orbitals, which aren't counted, often outweigh it.", "The gradient at Pd1 and Pd2 is what is left of large parts that cancel. In our repeats of gradients over 0.3 × 10²¹ V/m² that passed our other checks, our DFT code's and VASP's sizes differed by over a quarter at 3 of 36 sites of Pd and 12 of 55 of Pt.", "At Zr, Te1, Te2 and Te3, a coarser mesh of k-points may change the gradient by up to a quarter, or by 0.04 × 10²¹ V/m² where it is small.", "Where the asymmetry is near 1, Vzz's sign and axis say little."]}, "run_times": {"this_property": ["Our DFT code, r²SCAN+rVV10 single point with electric field gradients, 2 runs (12 atoms): 39 s (300 k-points) and 93 s (630 k-points) on 16 vCPUs (Intel Xeon).", "Our DFT code, r²SCAN+rVV10 single point (12 atoms, 300 k-points): 50 s on 16 vCPUs (Intel Xeon).", "Together these used 49 vCPU-minutes."]}}